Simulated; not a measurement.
{"formula": "Ag2In2Se3S", "space_group": "C2", "property": "surface energy and band edges", "of": {"face": "(1 1 0)", "terminations": ["Ag, with Se at 0.60 Å, Ag at 1.21 Å and S at 2.19 Å beneath it as cut", "Se, with In at 0.70 Å beneath it as cut"]}, "method": {"name": "r²SCAN+rVV10 on a slab", "program": "dft"}, "notes": ["The cut breaks 7.7 Ag–Se (2.61 to 2.67 Å) and 2.6 In–Se (2.59 Å) bonds per nm², for the two new faces together.", "The slab's two sides differ, so its energy and stress are their means, and any pair of numbers is in the order of the terminations.", "The slab is bare and stoichiometric. A learned potential (PET-OMat) chose its cut and starting positions, from which r²SCAN+rVV10 relaxed it, with its middle held.", "The remaining notes are on the crystal's structure and ground state.", "r²SCAN+rVV10 puts Cu's and Ag's filled d levels too high, so such a compound's gap is typically 0.6 to 1.1 eV too narrow, and can close."], "caution": "Some of these results are doubtful; see the notes after them.", "structure": {"cell": {"a": 13.032, "b": 6.131, "c": 5.966, "beta": 117.44}, "sites": [["Ag", "4c", 0.1118, 0, 0.8065], ["In", "4c", 0.1266, 0.5084, 0.3721], ["Se", "2a", 0, 0.7637, 0], ["Se", "4c", 0.2403, 0.2386, 0.2365], ["S", "2b", 0, 0.292, 0.5]], "relaxed_in": "r²SCAN+rVV10", "starting_structure": "a calculated one, made by putting other elements into a structure from the Materials Project or the Crystallography Open Database and relaxing it with the learned potential PET-OMat", "slab": {"atoms": 24, "thickness_A": 16.3, "surface_cell": {"a": 5.97, "b": 7.2, "gamma": 114.6}}}, "values": {"mean_surface_energy_J_per_m2": null, "ionisation_energy_eV": null, "electron_affinity_eV": null}, "ground_state": {"method": "r²SCAN+rVV10", "program": "dft", "energy_above_hull_meV_per_atom": 2, "magnetic_order": "none"}, "notes_on_the_results": {"notes": ["More than 3.5 Å below the face, neighbouring atoms move 0.6 Å against each other as the slab relaxes, so it may no longer be a piece of this crystal. So its figures are unreliable, and none is given as a value."], "on_the_method": {"known_error": "None applies, since it gives no value."}}, "run_times": {"this_property": ["The learned potential PET-OMat, first guess at the structure, which DFT may not use (8 atoms): 10 s on 4 vCPUs (AMD EPYC).", "The learned potential PET-OMat, screening and relaxations of candidate slabs, 3 runs (at most 128 atoms): from 47 s (1 face) to 4.3 min (14 faces) on 16 vCPUs (AMD EPYC), summing to 5.9 min.", "r²SCAN+rVV10 single point, 14 runs (cell with vacuum): from 16 s (24 atoms, 9 k-points) to 40 s (32 atoms, 20 k-points) on 16 vCPUs, summing to 7.4 min.", "r²SCAN+rVV10 single point, 3 runs (8 atoms, 140 k-points): 30 to 32 s each on 4 vCPUs (AMD EPYC), summing to 93 s.", "r²SCAN+rVV10 relaxation in a fixed cell, 7 runs (16 k-points, cell with vacuum): from 41 s (24 atoms, 6 steps) to 73 s (32 atoms, 6 steps) on 16 vCPUs, summing to 6.2 min.", "r²SCAN+rVV10 single point with band energies, 3 runs (32 atoms, 20 k-points, cell with vacuum): from 57 s (bands at 20 k-points) to 75 s (bands at 29 k-points) on 16 vCPUs (AMD EPYC), summing to 3.2 min.", "r²SCAN+rVV10 single point with band energies, 2 runs (8 atoms, bands at 1 k-point): 13 s (75 k-points) and 17 s (5×5×5 k-mesh) on 4 vCPUs (AMD EPYC).", "HSE06 single point (8 atoms, 75 k-points): 28 s on 16 vCPUs (Intel Xeon).", "HSE06 single point, 3 runs (24 atoms, 9 k-points, cell with vacuum): 8.3 to 11 min each on 16 vCPUs (AMD EPYC), summing to 28 min.", "Together these used 14 vCPU-hours.", "These runs were for 4 cuts of its faces together."]}}